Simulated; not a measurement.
{"formula": "ScFe4Ru", "space_group": "F-43m", "property": "magnetic ground state among collinear orders", "method": {"name": "r²SCAN", "program": "dft", "known_error": "On metals of V to Ni other than oxides and halides in our tests, it told rightly whether a magnet has a net moment or is an antiferromagnet in 82 of 96, made strong magnets' net moments 14% too large on average, and gave moments to 13 of 22 that have no magnetic order. Its competing phases and elements may have used any of our builds. Put on one zero, their energies agreed within 0.13 meV per atom in nine of ten, but about one magnetic run in fifty ended in another state."}, "notes": ["The moments are spins alone, and a site's is that within a sphere whose radius is about 0.4 of its atom's shortest bond.", "The polarisation is averaged over about 0.1 eV.", "Moments that are too large can reverse the polarisation's sign, as they do in iron.", "r²SCAN puts the magnetic metals Cr, Fe and Co too low in energy beside many of their compounds, so one that has been made can seem unstable, most of all where that element is among its competing phases.", "In our tests r²SCAN made most magnetic metals' net moments too large, a few by over half. A weak moment can be several times too large, and even a large one may not be real."], "caution": "Some of these results are doubtful; see the notes after them.", "structure": {"cell": {"a": 6.89}, "sites": [["Sc", "4a", 0, 0, 0], ["Fe", "16e", 0.6251, 0.6251, 0.6251], ["Ru", "4c", 0.25, 0.25, 0.25]], "relaxed_in": "r²SCAN", "starting_structure": "a calculated one from the Alexandria database"}, "values": {"magnetic_order": "ferromagnetic", "kind_of_order_is_decided_in_this_method": true, "net_moment_μB_per_formula_unit": 11.22, "magnetisation_T": 1.6, "site_moments_μB": {"Sc": -0.41, "Fe": 2.78, "Ru": 1.33}, "spin_polarisation_at_fermi_level_percent": 54, "list_of_orders": [{"order": "parallel spins", "energy_meV_per_magnetic_atom": 0}, {"order": "spins opposed in 1/3 of the Fe–Fe pairs at 2.44 Å and 1/3 of the Fe–Ru pairs at 2.86 Å (0.7 μB on Ru)", "energy_meV_per_magnetic_atom": 165}, {"order": "spins opposed in 1/4 of the Fe–Fe pairs at 2.44 Å and 1/4 of the Fe–Ru pairs at 2.86 Å (0.8 μB on Ru)", "energy_meV_per_magnetic_atom": 197}]}, "ground_state": {"method": "r²SCAN", "program": "dft", "energy_above_hull_meV_per_atom": 88}, "notes_on_the_results": {"notes": ["By their coarse meshes of k-points, the list's energies can be several meV off.", "The opposed moments on Sc are too small to count in the order's name, and over 0.5 μB they would make it ferrimagnetic.", "This is the lowest state found from 12 collinear starts. The list's distances and energies, per Fe or Ru atom, are from rougher runs with fewer k-points, on the structure relaxed from parallel spins. With the two compared states relaxed and with the full k-points, the best other state lies 159 meV per Fe or Ru atom higher. The list leaves out further states, from +253 up.", "The ground state leaves out spin–orbit coupling, which is strong on Ru, and can change or remove the moments, and with them the order and any gap."]}}